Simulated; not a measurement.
{"formula": "IrPd", "space_group": "Pmmn", "property": "relaxed structure and formation energy", "method": {"name": "r²SCAN", "program": "our DFT code", "known_error": "On alloys and other crystals with few anions or none in our tests, it missed measured formation enthalpies by 0.05 eV per atom and volumes by 1.5% on average. Its competing phases and elements may have used any of our builds. Put on one zero, their energies agreed within 0.13 meV per atom in nine of ten, but about one magnetic run in fifty ended in another state."}, "notes": ["A learned potential took the relaxation's first steps, and DFT finished it. No distortion of lower symmetry was looked for, except any that an order of spins or orbitals brings, so the crystal may be unstable against one.", "The values with spin–orbit coupling rest on a further run, with no atom moved. All the others leave it out. In our tests on six compounds, our DFT code and VASP differed by 0.01 eV per atom on average in the coupling's effect on the formation energy.", "The hull is built from a list of measured and predicted phases of these elements, in the same method. Most of those were relaxed by a learned potential and then loosely by DFT, which in a few left the potential's cell as it was.", "In our tests the cohesive energies of 22 transition metals missed by 0.4 eV per atom on average, and a compound carries its elements' errors in proportion.", "The states at the Fermi level are averaged over about 0.1 eV.", "The formation energy is relative to fcc Ir and fcc Pd (ferromagnetic in r²SCAN, unlike the real metal; the moments lower that metal by about 10 meV per Pd atom)."], "values": {"formation_energy_eV_per_atom": 0.081, "energy_above_hull_meV_per_atom": 81, "cohesive_energy_eV_per_atom": 5.53, "band_gap_eV": 0.0, "states_at_fermi_level_per_eV_per_atom": 1.12, "unenhanced_sommerfeld_coefficient_mJ_per_K2_per_mol_of_atoms": 2.64, "density_g_per_cm3": 17.1, "volume_Å3_per_atom": 14.5, "magnetic_order": "none", "formation_energy_with_spin_orbit_eV_per_atom": 0.066, "band_gap_with_spin_orbit_eV": 0.0, "states_at_fermi_level_with_spin_orbit_per_eV_per_atom": 1.09, "dimensions_of_bonding": 3, "is_polar": false, "nearest_neighbours_Å": {"Ir–Ir": 2.65, "Ir–Pd": 2.67}, "neighbours": {"Ir": "6 Ir (4 at 2.65 and 2 at 2.74 Å) and 6 Pd (1 at 2.67, 4 at 2.77 and 1 at 2.83 Å) [cuboctahedron]", "Pd": "6 Ir (1 at 2.67, 4 at 2.77 and 1 at 2.83 Å) and 6 Pd (4 at 2.73 and 2 at 2.74 Å) [cuboctahedron]"}, "lowest_mixture_of_other_formulas": [{"formula": "Ir", "share_of_atoms": 0.5}, {"formula": "Pd", "share_of_atoms": 0.5}], "energy_above_that_mixture_meV_per_atom": 81}, "structure": {"origin_choice": 2, "cell": {"a": 2.743, "b": 3.842, "c": 5.503}, "sites": [["Ir", "2a", 0.25, 0.25, 0.1103], ["Pd", "2a", 0.25, 0.25, 0.6249]], "relaxed_in": "r²SCAN", "before_relaxation": {"source": "a calculated one from the Alexandria database", "space_group": "Pmmn", "origin_choice": 2, "cell": {"a": 2.767, "b": 3.856, "c": 5.583}, "sites": [["Ir", "2a", 0.25, 0.25, 0.11], ["Pd", "2a", 0.25, 0.25, 0.6254]]}}, "notes_on_the_results": {"notes": ["Another structure of this formula, one from the Materials Project in space group R-3m, lies 48 meV per atom above the crystal.", "No lower state came from starting with parallel or opposed spins."]}, "run_times": {"relaxation_and_ground_state": ["The learned potential PET-MAD, first guess at the structure, which DFT may not use (4 atoms): 15 s on 4 vCPUs (AMD EPYC).", "Our DFT code, r²SCAN single point, 17 runs: from 4 s (4 atoms, 144 k-points, spin-polarised) to 30 s (8 atoms, 280 k-points, spin-polarised, light settings) on 4 vCPUs, summing to 4.0 min.", "Our DFT code, r²SCAN relaxation (4 atoms, 630 k-points, 5 steps): 9 s on 4 vCPUs (AMD EPYC).", "Our DFT code, r²SCAN relaxation (4 atoms, 3,564 k-points, 5 steps): 22 s on 16 vCPUs (Intel Xeon).", "Our DFT code, r²SCAN single point with band energies (4 atoms, 700 k-points, bands at 590 k-points): 10 s on 4 vCPUs (AMD EPYC).", "Our DFT code, r²SCAN single point with density of states (4 atoms, 2,592 k-points): 33 s on 4 vCPUs (Intel Xeon).", "Our DFT code, r²SCAN+SOC single point with density of states (4 atoms, 2,592 k-points): 46 s on 16 vCPUs (Intel Xeon).", "Together these used 39 vCPU-minutes."]}}